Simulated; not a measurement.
{"what": "Modifying a surface, as before an etch: added HF, on hydroxylated wurtzite ZnO(0001), with 5.6 bridging OH per nm²", "coverage": "8 HF molecules in the cell, which is 7.4 per nm², or 2/3 for each (1×1) cell of the unreconstructed face", "series": "The coverage changes, through 1, 2, 4, 6 and 8 in the cell.", "method": "Plane-wave PAW DFT in our DFT code, with a smooth cutoff centred on 570 eV, a Γ-centred 2×2 mesh, a dipole correction, and Gaussian smearing of 0.02 eV, extrapolated to zero. Slabs and gases were relaxed in r²SCAN+rVV10. RPBE, rev-vdW-DF2 and HSE06 are single points on the r²SCAN+rVV10 structures and lattice, and of those only rev-vdW-DF2 has dispersion. The cell keeps the untreated lattice, so a modified layer can be strained. Energies have no zero-point, thermal or spin–orbit terms, and none is a barrier. Each slab's energy had a search for lower electronic states, spin-polarised ones included (a lighter one in HSE06). Each gas is the lowest of a few shapes, in each functional's own lowest spin, which needn't be the measured ground state.", "starting_surface": "Zn₄₈H₁₂O₅₄, over 108.1 Å². The slab was cut from the bulk crystal, with 4 bilayers, of which the lowest 2 are held. It has one OH for every two top Zn, at places that were sought with the learned potential PET-MAD and ranked in r²SCAN+rVV10. Its back has H on half of the O, which fills its bands. The slab is undoped, so the field of the crystal's spontaneous polarisation isn't screened by carriers.", "search": "Basin hopping with short anneals, on the learned potentials PET-MAD-XS and PET-MAD-S (1.6), which have no spin, tried 15,021 structures, with the added atoms on the surface, in its bonds and beneath it. From the lowest, 200 more were tried on another learned potential. The lowest structures with other added elements were also tried here, first on a learned potential. The surface's own atoms could move, but none was added or lost. A structure didn't count if a molecule had come off (but for a hydride that hydrogen bonds hold), if two like added atoms had bonded, if one lay among the held atoms, or if it stood over 6 Å above the starting top. DFT calculated 20 of them and relaxed 14, with PET-MAD-S choosing the optimiser's steps. The lowest in this cell needn't be the real surface's form, nor one that it can reach.", "known_errors": "This surface's values haven't been checked against measurements. On elemental metals, r²SCAN+rVV10 overbound 14 measured adatoms by a mean 12% of their bonds (0.41 eV), and RPBE erred by 5%. Against nine measured enthalpies of reactions among main-group gases, the bare electronic energies were off by a mean 2% (0.16 eV) in r²SCAN+rVV10, 8% in RPBE, 5% in rev-vdW-DF2 and 2% in HSE06. Against four of tungsten's fluorides, which also lack spin–orbit coupling, r²SCAN+rVV10 overbound by a mean 7% (0.9 eV). Removal energies haven't been checked against measurements, and aren't etch rates. They can jump by several eV between coverages, with how well the hole heals. Of about 1,600 whose remaining atoms another calculation also reached, a fifth were over 10% lower with the rest in its lowest known form. RPBE's removal energies can be far below the others'. In one test each on Si, TiN and HfO₂, relaxing the slabs in RPBE at its own volume raised them by 1, 5 and 19% (up to 0.65 eV), which closed under a fifth of that difference. A second search, twice as hard and from another seed, ended over 0.05 eV a cell above or below the first in 3 of 78 plain overlayers, and in 33 of 76 rebuilt layers. Those 33 differed by a median 3% of the mean reaction energy (0.04 eV), and four by over 10%. On the same structures and one k-point, VASP differed from our DFT code by a mean 0.7% in both 173 reaction energies (0.01 eV) and 100 removal energies (0.03 eV). Lower structures can still have been missed. A rebuilt layer's shift of levels depends on the structure that its search ended in, which all the methods share. In 76 such layers a second search moved it by a mean 22% (0.24 eV) in r²SCAN+rVV10, and by up to 2 eV, with a change of sign. It moved 78 plain overlayers' shifts by a mean 4%, and seven of those by 0.05 to 0.5 eV.", "lowest_structure_in_r²SCAN+rVV10": "Back bonds broken in the cell: 15 (8 of them to the starting surface's bridging OH, NHₓ or F). Added atoms that lie beneath a neighbour, other than H on N, O or a halogen: 2. Still whole: 0 of the 8 HF. New bonds among the surface's own atoms: 1 Zn–O. Formed, and still on the surface: 6 H₂O (6 bonded to an atom of the surface).", "reaction_energies_eV (negative is downhill)": [{"reaction": "HF(g) → HF(surface, split or whole)", "mean_from_the_starting_surface": {"r²SCAN+rVV10": -1.48, "RPBE": -0.88, "rev-vdW-DF2": -1.27, "HSE06": -1.22}, "methods_on_its_sign": "they agree", "mean_from_6_to_8_in_the_cell": {"r²SCAN+rVV10": -0.99, "RPBE": -0.07, "rev-vdW-DF2": -0.6, "HSE06": -0.51}}], "taking_off_an_atom": {"about": "The energy to take one atom of the surface into the gas, alone or with ligands from within 5 Å. PET-MAD-S ranked up to 12 unlike atoms that have enough within that reach, mostly with only their own and the nearest others, and DFT relaxed what the easiest of those left behind. That had no further search, so each value is an upper bound on its reaction's energy in this cell. A lone atom was taken from a modified site. Bonds and moves are net changes, since a like atom can drop into the hole. Only these products were tried.", "from_this_surface": [{"leaves_as": "ZnF₂(g)", "its_unpaired_electrons_in_r²SCAN+rVV10": 0, "energy_eV": {"r²SCAN+rVV10": 4.22, "RPBE": 1.83, "rev-vdW-DF2": 3.3, "HSE06": 3.22}, "methods_on_the_sign": "they agree", "bonds_cut": {"Zn–O": 3, "Zn–F": 4}, "net_bonds_gained_by_the_rest": {"Zn–F": -1}, "its_ligands": "It had 2 of its 2 ligands already.", "atoms_tried": 12, "largest_move_of_the_rest_Å": 3.55}, {"leaves_as": "H₂O(g)", "its_unpaired_electrons_in_r²SCAN+rVV10": 0, "energy_eV": {"r²SCAN+rVV10": 0.89, "RPBE": 0.15, "rev-vdW-DF2": 0.74, "HSE06": 0.55}, "methods_on_the_sign": "they agree", "bonds_cut": {"Zn–O": 1}, "its_ligands": "It had 2 of its 2 ligands already.", "atoms_tried": 10, "largest_move_of_the_rest_Å": 0.33}]}, "the_modified_layer": {"about": "All in r²SCAN+rVV10, as means over each group. For the surface's own atoms, two numbers are the values before and after the modification. Bonds are judged by distance. A back bond joins two of the starting surface's atoms, other than H and terminal groups, and counts as broken once it's 25% longer or another atom has gone into it. ICOHP (more negative for a stronger covalent bond, and not a bond energy) and the bond order ICOBI come from our DFT code's own, still provisional projection, and compare only between bonds of the same elements. Bader's charges are left out where their basins are in doubt. Löwdin's depend on the projection, and show only trends.", "added_atoms": [{"atoms": "5 F, bonded to 2 Zn", "height_over_those_Å": 1.22, "Bader_charge_e": -0.79, "Löwdin_charge_e": -0.7, "F–Zn": {"length_Å": 2.092, "range_Å": [1.95, 2.25], "ICOHP_eV": -1.15, "ICOBI": 0.13}}, {"atoms": "2 F, bonded to 4 Zn, with at least one of those over 0.6 Å above it", "height_over_those_Å": -0.33, "Bader_charge_e": -0.8, "Löwdin_charge_e": -0.73, "F–Zn": {"length_Å": 2.189, "range_Å": [1.95, 2.32], "ICOHP_eV": -0.88, "ICOBI": 0.09}}, {"atoms": "1 F, bonded to 1 Zn", "height_over_those_Å": 1.72, "Bader_charge_e": -0.79, "Löwdin_charge_e": -0.64, "F–Zn": {"length_Å": 2.047, "ICOHP_eV": -1.24, "ICOBI": 0.13}}, {"atoms": "8 H, bonded to 1 O", "height_over_those_Å": 0.15, "Bader_charge_e": 0.65, "Löwdin_charge_e": 0.41, "H–O": {"length_Å": 0.983, "ICOHP_eV": -9.1, "ICOBI": 0.72}}], "lowest_and_highest_added_atom_over_the_starting_top_Å": [-3.02, 0.1], "mean_distance_to_the_nearest_like_added_atom_Å": {"F": 2.73, "H": 2.01}, "the_surface's_atoms": [{"atoms": "4 O, bonded to 1 H of the added atoms", "rise_Å": 0.71, "Bader_charge_e": [-1.25, -1.27], "change_of_Löwdin_charge_e": 0.25, "back_bonds_an_atom": {"before": 3.0, "kept": 1.0, "broken": 2.0}, "kept_back_bonds": {"to": "Zn", "length_Å": [2.122, 2.098], "ICOHP_eV": [-1.5, -1.39], "ICOBI": [0.201, 0.175]}}, {"atoms": "2 lifted O, bonded to 2 H of the added atoms", "rise_Å": 2.53, "Bader_charge_e": [-1.27, -1.26], "change_of_Löwdin_charge_e": 0.47, "back_bonds_an_atom": {"before": 4.0, "kept": 0.5, "broken": 3.5, "new": {"Zn": 0.5}}, "kept_back_bonds": {"to": "Zn", "length_Å": [2.057, 2.141], "ICOHP_eV": [-1.76, -1.27], "ICOBI": [0.241, 0.148]}}, {"atoms": "2 Zn, bonded to 1 F of the added atoms", "rise_Å": -0.27, "Bader_charge_e": [1.29, 1.32], "change_of_Löwdin_charge_e": 0.03, "back_bonds_an_atom": {"before": 4.0, "kept": 3.0, "broken": 1.0}, "kept_back_bonds": {"to": "O", "length_Å": [1.982, 1.938], "ICOHP_eV": [-1.99, -2.2], "ICOBI": [0.25, 0.275]}}, {"atoms": "4 Zn, bonded to 2 F of the added atoms", "rise_Å": 0.13, "Bader_charge_e": [1.32, 1.38], "change_of_Löwdin_charge_e": 0.04, "back_bonds_an_atom": {"before": 4.8, "kept": 3.2, "broken": 1.5}, "kept_back_bonds": {"to": "O", "length_Å": [2.045, 2.021], "ICOHP_eV": [-1.72, -1.82], "ICOBI": [0.224, 0.23]}}, {"atoms": "3 Zn, bonded to 3 F of the added atoms", "rise_Å": 0.31, "Bader_charge_e": [1.32, 1.43], "change_of_Löwdin_charge_e": 0.05, "back_bonds_an_atom": {"before": 4.7, "kept": 3.0, "broken": 1.7}, "kept_back_bonds": {"to": "O", "length_Å": [2.049, 2.058], "ICOHP_eV": [-1.69, -1.67], "ICOBI": [0.219, 0.209]}}], "broken_back_bonds_in_the_cell": 15}, "levels_eV": {"about": "The edges are the highest filled and lowest empty levels on the mesh, from the vacuum over the top face. The whole slab's are often states of its untreated back, so the upper half's take only levels with a third or more of their weight above about the starting slab's middle, and can jump by 1 eV or more as a level crosses that share. They are a thin slab's, which may be surface states, and aren't the bulk's ionisation energy or electron affinity.", "edges": {"r²SCAN+rVV10": {"before": {"whole_slab": [-4.23, -2.66], "upper_half": [-4.23, -2.66]}, "after": {"whole_slab": [-6.07, -4.34], "upper_half": [-6.07, -4.34]}}, "HSE06": {"before": {"whole_slab": [-5.0, -2.15], "upper_half": [-5.0, -2.15]}, "after": {"whole_slab": [-7.02, -3.99], "upper_half": [-7.02, -3.99]}}}, "rise_of_the_vacuum_level_over_the_held_atoms'_potential": {"r²SCAN+rVV10": 1.84, "RPBE": 1.73, "rev-vdW-DF2": 1.73, "HSE06": 2.03}}, "other_structures": {"others_that_r²SCAN+rVV10_relaxed_to_within_0.01_to_0.2_eV_a_cell": 3, "some_with_other_sites_or_bonds (which needn't be the next lowest)": [{"r²SCAN+rVV10_energy_above_this_one_eV_a_cell": 0.22, "added_atoms": "8 H bonded to 1 O; 3 F bonded to 1 Zn; 2 F bonded to 2 Zn; 2 F bonded to 4 Zn, with at least one of those over 0.6 Å above it; 1 F bonded to 3 Zn. Broken bonds of the surface's own: 15. New ones: 1."}]}, "structure": {"about": "Relaxed in r²SCAN+rVV10, in Cartesian Å, and without its 54 deepest atoms.", "cell": [[11.174, 0.0, 0.0], [-5.587, 9.677, 0.0], [0.0, 0.0, 31.0]], "added": ["H -5.05 9.48 13.76", "H 10.36 0.58 13.74", "H 3.07 6.10 13.66", "H 3.31 0.62 13.56", "H 3.36 8.42 13.56", "H -3.36 8.08 13.55", "F 5.98 5.69 13.54", "H -2.25 5.50 13.52", "H 2.19 9.49 13.44", "F 0.61 9.59 13.12", "F 0.54 6.67 13.04", "F 8.26 4.11 12.84", "F 2.62 1.91 12.83", "F 2.67 4.61 12.74", "F 7.48 3.03 10.65", "F 1.82 3.19 10.64"], "others": ["H 0.24 3.30 13.66", "H 4.62 6.34 13.65", "O 0.15 0.70 13.64", "H 5.90 3.00 13.64", "H 6.61 7.03 13.60", "H -0.96 9.40 13.56", "H -0.97 6.48 13.53", "O 3.74 6.79 13.47", "O -1.94 9.38 13.41", "O -1.95 6.43 13.39", "O -4.31 7.98 13.38", "O 3.17 9.38 13.35", "O 0.09 3.38 12.72", "O 5.70 2.95 12.70", "Zn 0.83 1.63 11.84", "Zn 6.47 4.69 11.82", "Zn 3.80 3.19 11.77", "Zn 0.89 4.99 11.77", "Zn -1.64 3.30 11.61", "Zn 6.27 1.41 11.59", "Zn 0.80 8.02 11.51", "Zn 3.66 6.32 11.37", "Zn 3.55 0.00 11.34", "Zn -1.96 6.43 11.34", "Zn 6.45 7.99 11.33", "Zn 3.61 9.64 11.31", "O 10.15 1.59 10.88", "O 7.33 6.30 10.86", "O 1.66 0.02 10.86", "O 4.68 4.77 10.83", "O 4.58 8.01 10.82", "O 1.74 9.66 10.78", "O -1.06 8.07 10.78", "O 1.82 6.48 10.78", "O -0.91 4.91 10.75", "O 4.50 1.57 10.74", "Zn 10.16 1.59 8.90", "Zn 4.59 4.79 8.89", "Zn 7.37 6.38 8.89", "Zn -3.82 9.66 8.89", "Zn 1.80 6.42 8.85", "Zn 1.78 9.63 8.84", "Zn -1.00 4.83 8.82", "Zn 4.54 1.59 8.81", "Zn 4.56 8.02 8.81", "Zn -1.04 8.04 8.80", "Zn 1.81 3.19 8.69", "Zn 7.41 3.17 8.68", "O 6.45 8.01 8.24", "O 0.84 1.58 8.21", "O 6.45 4.78 8.21", "O 0.84 8.03 8.21", "O 6.43 1.56 8.20", "O 0.87 4.82 8.19", "O 3.65 9.65 8.18", "O 3.66 6.40 8.16", "O -1.97 6.42 8.16", "O -1.99 9.65 8.16", "O 9.27 3.19 8.16", "O 3.66 3.21 8.13"]}, "run_times": ["r²SCAN+rVV10 relaxation of the starting surface in our DFT code, with other functionals' single points (114 atoms): 723 s on 16 vCPUs (AMD EPYC).", "r²SCAN+rVV10 relaxations of a gas in our DFT code, with other functionals' single points, 3 runs (2 to 3 atoms): 800 to 1,851 s each on 8 vCPUs (AMD EPYC, Intel Xeon).", "r²SCAN+rVV10 relaxations with the treatment undone, in our DFT code (114 atoms): 137 s on 16 vCPUs (AMD EPYC).", "HSE06 single points in our DFT code, from r²SCAN+rVV10's states, 2 runs (114 to 130 atoms): 49 to 79 s each on one H200.", "basin hopping on the learned potentials PET-MAD-XS and PET-MAD-S (1.6), 2 runs (130 atoms): 4,135 to 5,511 s each on 16 vCPUs (AMD EPYC).", "random changes to structures, with no calculation: 10 s on 4 vCPUs (AMD EPYC).", "relaxations with a learned potential, and not DFT, 2 runs (130 atoms): 2 to 39 s each on one shared H100.", "r²SCAN+rVV10 relaxations of a coverage's candidates in our DFT code, with other functionals' single points (130 atoms): 1,681 s on 16 vCPUs (AMD EPYC).", "r²SCAN+rVV10 relaxations of the surfaces that products leave behind, in our DFT code, with other functionals' single points (127 atoms): 1,410 s on 16 vCPUs (AMD EPYC)."]}